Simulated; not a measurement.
{"formula": "C22H40N2O4", "space_group": "P-1", "property": "relaxed structure and formation energy", "method": {"name": "r²SCAN+rVV10", "program": "dft", "known_error": "On molecular and organic crystals with hydrogen in our tests, none with a Hubbard U, it put 14 formation energies 0.1 eV per atom below their measured enthalpies, and made volumes 5% too small, on average. Its competing phases and elements may have used any of our builds. Put on one zero, their energies agreed within 0.13 meV per atom in nine of ten, but about one magnetic run in fifty ended in another state."}, "notes": ["The hull is built from a list of measured and predicted phases of these elements, in the same method. Most of those were relaxed by a learned potential and then loosely by DFT, which in a few left the potential's cell as it was.", "The formation energy leaves out zero-point energy, which matters with so much hydrogen.", "The cohesive energy is relative to free atoms, and not to free molecules.", "An organic compound can lie far above the hull and still keep, since its bonds change only over high barriers.", "The groups are judged by their atoms' distances, and leave out bonds to metals.", "A label such as C1 counts that element's sites, in the structure's order.", "The formation energy is relative to graphite, H₂ molecules, O₂ molecules and N₂ molecules.", "Our list of phases has no other structure of this formula, so none was compared.", "In a crystal of molecules, the gap in r²SCAN+rVV10 was typically 35 to 45% narrower than by G₀W₀ in our tests."], "values": {"formation_energy_eV_per_atom": -0.265, "energy_above_hull_meV_per_atom": 91, "cohesive_energy_eV_per_atom": 4.44, "band_gap_eV": 3.45, "gap_is_direct": false, "least_direct_gap_eV": 3.48, "density_g_per_cm3": 1.21, "volume_Å3_per_atom": 7.97, "magnetic_order": "none", "covalent_groups_of_non_metals_per_formula_unit": {"C9H18O2": 2, "C4H4N2": 1}, "dimensions_of_bonding": 0, "is_polar": false, "nearest_neighbours_Å": {"H–O": 1.02, "C–H": 1.08, "C–O": 1.22, "C–N": 1.33}, "neighbours": {"C1": "2 O at 1.22 and 1.32 Å (123° apart) and 1 C at 1.50 Å", "C2": "3 H at 1.09 Å and 1 C at 1.52 Å", "C3, C4, C5, C7, C8, C9 and C10": "2 H at 1.09 to 1.10 Å (104 to 106° apart) and 2 C at 1.50 to 1.52 Å (C–C–C 111 to 115°)", "C6 and C11": "1 H at 1.08 Å, 1 N at 1.33 Å and 1 C at 1.39 Å (N–C–C 121°)", "H1, H2, H3, H5, H6, H7, H8, H9, H10, H11, H12, H13, H14, H15, H16, H17, H18, H19 and H20": "1 C at 1.08 to 1.10 Å", "H4": "1 O at 1.02 Å, facing 1 N at 1.64 Å (O–H···N 178°)", "O1": "1 H at 1.02 Å and 1 C at 1.32 Å", "O2": "1 C at 1.22 Å", "N": "2 C at 1.33 Å (118° apart)"}, "lowest_mixture_of_other_formulas": [{"formula": "CH4", "space_group": "I-43m", "share_of_atoms": 0.478, "formation_energy_eV_per_atom": -0.258, "structure_is_from": "the Materials Project"}, {"formula": "C", "share_of_atoms": 0.228}, {"formula": "NH3·H2O", "space_group": "Pbca", "share_of_atoms": 0.206, "formation_energy_eV_per_atom": -0.675}, {"formula": "H2O", "space_group": "R-3", "share_of_atoms": 0.088, "formation_energy_eV_per_atom": -1.067, "structure_is_from": "the Materials Project"}], "energy_above_that_mixture_meV_per_atom": 91}, "structure": {"cell": {"a": 5.402, "b": 6.75, "c": 15.539, "alpha": 92.29, "beta": 82.11, "gamma": 75.71}, "sites": [["C", "2i", 0.0328, 0.5154, 0.1442], ["C", "2i", 0.1698, 0.7561, 0.5581], ["C", "2i", 0.1796, 0.5363, 0.5792], ["C", "2i", 0.2175, 0.1829, 0.2118], ["C", "2i", 0.2278, 0.4018, 0.1968], ["C", "2i", 0.3356, 0.9008, 0.9725], ["C", "2i", 0.3676, 0.4527, 0.6416], ["C", "2i", 0.3744, 0.2318, 0.6604], ["C", "2i", 0.4244, 0.0811, 0.2648], ["C", "2i", 0.4302, 0.8591, 0.2806], ["C", "2i", 0.4666, 0.197, 0.9838], ["H", "2i", -0.0143, 0.5253, 0.6067], ["H", "2i", 0.0261, 0.1818, 0.2454], ["H", "2i", 0.0373, 0.8077, 0.5115], ["H", "2i", 0.084, 0.223, 0.9022], ["H", "2i", 0.1061, 0.862, 0.6165], ["H", "2i", 0.1992, 0.4932, 0.2589], ["H", "2i", 0.1814, 0.2227, 0.6902], ["H", "2i", 0.2048, 0.8196, 0.949], ["H", "2i", 0.2323, 0.4361, 0.5188], ["H", "2i", 0.2401, 0.0942, 0.1494], ["H", "2i", 0.2371, 0.8497, 0.3102], ["H", "2i", 0.3179, 0.55, 0.7028], ["H", "2i", 0.3604, 0.7707, 0.5296], ["H", "2i", 0.3943, 0.1701, 0.3278], ["H", "2i", 0.4199, 0.4082, 0.1652], ["H", "2i", 0.3851, 0.9114, 0.7682], ["H", "2i", 0.4184, 0.1363, 0.5986], ["H", "2i", 0.4365, 0.3561, 0.9691], ["H", "2i", 0.4377, 0.5389, 0.3866], ["H", "2i", 0.4735, 0.7668, 0.2182], ["O", "2i", 0.0538, 0.7044, 0.1328], ["O", "2i", 0.1284, 0.5558, 0.885], ["N", "2i", 0.3036, 0.0976, 0.9566]], "relaxed_in": "r²SCAN+rVV10", "before_relaxation": {"source": "a measured one from the Crystallography Open Database", "space_group": "P-1", "cell": {"a": 5.473, "b": 6.877, "c": 16.382, "alpha": 89.78, "beta": 82.99, "gamma": 76.09}, "sites": [["C", "2i", 0.0281, 0.4974, 0.1429], ["C", "2i", 0.1718, 0.7608, 0.5603], ["C", "2i", 0.183, 0.5441, 0.5824], ["C", "2i", 0.2122, 0.1674, 0.2101], ["C", "2i", 0.2222, 0.3837, 0.1944], ["C", "2i", 0.3366, 0.9068, 0.9726], ["C", "2i", 0.372, 0.4606, 0.6422], ["C", "2i", 0.3809, 0.2431, 0.6631], ["C", "2i", 0.4173, 0.0663, 0.2622], ["C", "2i", 0.4212, 0.848, 0.2808], ["C", "2i", 0.4706, 0.1932, 0.9839], ["H", "2i", 0.0121, 0.534, 0.6069], ["H", "2i", 0.0433, 0.164, 0.2388], ["H", "2i", 0.0514, 0.8027, 0.5203], ["H", "2i", 0.078, 0.252, 0.8999], ["H", "2i", 0.1163, 0.8465, 0.6101], ["H", "2i", 0.1992, 0.4555, 0.2481], ["H", "2i", 0.2118, 0.2349, 0.6901], ["H", "2i", 0.2237, 0.8362, 0.954], ["H", "2i", 0.2286, 0.4601, 0.5313], ["H", "2i", 0.2366, 0.0931, 0.1569], ["H", "2i", 0.2516, 0.84, 0.3074], ["H", "2i", 0.3261, 0.5436, 0.6935], ["H", "2i", 0.3405, 0.7727, 0.5365], ["H", "2i", 0.3919, 0.1428, 0.3149], ["H", "2i", 0.3932, 0.3847, 0.1668], ["H", "2i", 0.4152, 0.9275, 0.7668], ["H", "2i", 0.4165, 0.162, 0.6113], ["H", "2i", 0.4547, 0.3313, 0.9733], ["H", "2i", 0.4569, 0.5294, 0.3821], ["H", "2i", 0.4573, 0.7689, 0.2285], ["O", "2i", 0.0521, 0.6835, 0.1307], ["O", "2i", 0.1328, 0.5677, 0.8837], ["N", "2i", 0.3074, 0.1012, 0.9567]]}}, "measured": ["Measured at 180 K: a = 5.473 Å, b = 6.877 Å, c = 16.382 Å, α = 89.78°, β = 82.99° and γ = 76.09° (Chemical communications (Cambridge, England), 2003; COD 7103928). The relaxed volume is 8.7% smaller. In the measured cell, the relaxed fractional coordinates put every atom but H within 0.16 Å of its measured place, and every H within 0.32 Å. A measured place of H is often rough, above all where it was found with X-rays, which hardly see H and put it too near the atom that it is bonded to."], "notes_on_the_results": {"notes": ["DFT reaches this structure both by itself and after a learned potential has taken the relaxation's first steps. No distortion of lower symmetry was looked for, except any that an order of spins or orbitals brings, so the crystal may be unstable against one.", "Its volume ends 9% smaller than in the measured structure from which it began. The calculation leaves out thermal and zero-point expansion.", "The strongest bonds, judged by their lengths, form separate C₉H₁₈O₂ and C₄H₄N₂ groups, and the shortest contact between those is H–N at 1.64 Å. Between atoms other than H it is O–N at 2.66 Å.", "No moments survive from a start with parallel spins.", "The band gap is indirect, from the zone-boundary point k = (0.5, 0, 0) to the zone-boundary point k = (0, 0.5, −0.5). The least direct gap lies at the zone-boundary point k = (0, 0, 0.5). Here k is in the reciprocal axes of the conventional cell."]}, "run_times": {"relaxation_and_ground_state": ["The learned potential PET-MAD, first guess at the structure, which DFT may not use (68 atoms): 55 s on 4 vCPUs (AMD EPYC).", "r²SCAN+rVV10 single point, 2 runs (68 atoms, 18 k-points, spin-polarised): 13 to 17 s each on 16 vCPUs (Intel Xeon).", "r²SCAN+rVV10 relaxation, 5 runs (68 atoms): from 15 s (12 k-points, 10 steps) to 71 s (84 k-points, 2 steps) on 16 vCPUs (Intel Xeon), summing to 2.9 min.", "r²SCAN+rVV10 single point with band energies, 2 runs (68 atoms, 24 k-points): 8 s (bands at 29 k-points) and 22 s (bands at 54 k-points) on 16 vCPUs.", "Together these used 67 vCPU-minutes."]}}